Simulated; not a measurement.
{"material": "amorphous C₇₈H₂₂ at 2.362 g/cm³", "family": "covalent amorphous films", "design": {"base": "C", "second": "H", "second_percent": 22, "third": null, "third_percent": 0, "fourth": null, "fourth_percent": 0, "packing": 79}, "nominal_atomic_percent": {"C": 78.0, "H": 22.0}, "method": "One cell of this glass, which learned potentials quenched from the melt and DFT then relaxed. One cell's values scatter about the glass's. Springs hindered gas molecules from forming while it was hot, and where there is Si they also hinder any O from bonding to C or H. The density is an input. So fast a quench leaves far more dangling bonds than a real film has, and the composition may really crystallise or unmix. VASP then calculated the cells in r²SCAN+rVV10 at one k-point, without spin. A cell counts as relaxed if no force is over 0.15 eV/Å. A learned potential proposes how the ions follow a strain or a field, and directions in which it slides are pinned. That can leave one cell's modulus a fifth too high. The moduli are Voigt's averages, an upper bound. Neighbours are counted within 0.4 Å of the sum of their covalent radii but not across four-membered rings, and their means are over the atoms other than hydrogen. The mean bond length averages each kind of bond's median, and leaves out bonds to hydrogen. The formation energy is from the elements' crystals and molecules, whose runs had their own cutoff and k-meshes, with no correction. The electrons' responses are plain r²SCAN's. The spectrum is of independent electrons on a finer mesh, with the empty bands raised by HSE06's shift. The index is at 633 nm, from ε∞ in a finite field, with that spectrum's dispersion. A defect's absorption can pull a cell's index below √ε∞.", "check_against_measurements": {"summary": "Against measurements on deposited films, at their measured densities, this method's mean error, and its root-mean-square error in a change, were: Young's modulus 15% high and 31% (9 cases, and 4 with no value); index 31% high and 76% (10 cases, and 7 with no value); dielectric constant κ 4% low and 23% (13 cases, and 1 with no value). Over amorphous materials of all sorts, they were 1% high and 2% for 50 bond lengths, and 1% high and 13% for 53 coordination numbers. The index did no better than predicting no change. No formation energy or thermal conductivity was compared.", "properties": {"Young's modulus": {"bar": "missed, with an error in a change of 31%, against a bar of 22% and 143% for predicting no change", "least_change_taken_as_resolved": "37%"}, "dielectric constant κ": {"bar": "missed, with an error in a change of 23%, against a bar of 15% and 40% for predicting no change", "least_change_taken_as_resolved": "27%"}, "mean bond length": {"bar": "missed, with an error in a change of 2.7% among films, against a bar of 2% and 22% for predicting no change", "least_change_taken_as_resolved": "4%"}, "mean coordination number": {"bar": "missed, with an error in a change of 13% (15% among films), against a bar of 10% and 69% for predicting no change", "least_change_taken_as_resolved": "17%"}}, "failed": {"refractive index": "an error in a change of 76%, against a bar of 3.5% and 18% for predicting no change"}}, "atoms_in_the_cell": {"C": 92, "H": 26}, "density_g_per_cm3": 2.362, "youngs_modulus_gpa": 309.227, "mean_coordination": 3.348, "mean_bond_length_angstrom": 1.47, "formation_energy_ev_per_atom": 0.429, "pressure_gpa": 7.972, "bulk_modulus_gpa": 209.189, "shear_modulus_gpa": 123.332, "hse06_gap_between_levels_at_gamma_ev": 0.399, "failures": ["It gave no response to a field. Its gap in r²SCAN is under 0.25 eV, which is too narrow for a finite field."], "structure_from_the_learned_potential": {"cubic_cell_side_angstrom": 9.265, "positions_angstrom": {"C": [[4.804, 1.946, 0.752], [2.095, 5.677, 8.437], [1.951, 5.338, 4.893], [4.737, 2.169, 6.984], [5.187, 8.066, 8.272], [6.595, 8.008, 4.331], [0.088, 6.39, 6.097], [4.681, 0.72, 7.134], [1.777, 5.351, 2.178], [7.397, 5.717, 7.147], [8.7, 6.764, 4.95], [1.648, 2.882, 2.162], [5.63, 3.06, 6.573], [3.505, 2.44, 9.204], [4.041, 4.159, 1.731], [1.188, 0.45, 2.106], [2.693, 2.289, 5.396], [3.775, 6.329, 6.871], [6.666, 4.808, 7.903], [4.348, 7.684, 7.196], [7.295, 7.003, 4.995], [6.925, 0.216, 0.692], [3.545, 2.465, 7.707], [6.473, 3.3, 2.24], [2.064, 1.249, 4.825], [3.292, 3.918, 0.478], [3.292, 4.657, 5.114], [5.181, 8.068, 4.334], [1.069, 1.886, 8.758], [6.808, 7.889, 0.79], [7.61, 5.503, 0.574], [4.375, 6.823, 4.297], [8.658, 6.245, 7.317], [4.518, 9.236, 4.072], [1.449, 8.357, 2.272], [9.202, 0.783, 2.641], [0.296, 6.732, 3.803], [4.194, 5.126, 7.704], [0.957, 5.914, 9.198], [5.637, 0.947, 0.222], [8.119, 0.57, 6.711], [6.856, 2.495, 5.868], [4.941, 2.972, 2.124], [3.427, 3.19, 4.389], [1.456, 5.977, 5.989], [2.211, 1.752, 0.264], [2.454, 2.459, 6.868], [5.719, 7.332, 9.254], [8.308, 2.508, 0.996], [4.133, 5.578, 2.206], [0.676, 5.635, 1.24], [2.415, 8.795, 6.449], [7.209, 3.288, 0.927], [5.559, 5.393, 5.912], [7.275, 9.093, 3.712], [8.508, 8.963, 7.892], [5.451, 4.494, 7.1], [6.544, 1.029, 3.466], [8.97, 1.711, 0.032], [8.601, 2.103, 2.473], [7.645, 2.823, 4.576], [4.519, 2.47, 3.526], [2.259, 6.42, 7.162], [0.125, 4.223, 3.587], [5.269, 0.254, 8.27], [3.856, 8.86, 6.645], [7.951, 2.07, 6.902], [8.354, 4.088, 4.436], [0.436, 3.096, 2.763], [7.244, 2.314, 3.17], [6.703, 6.077, 5.922], [1.625, 0.113, 5.54], [1.886, 7.889, 7.503], [2.68, 7.673, 1.964], [8.268, 0.418, 9.216], [8.016, 6.864, 0.404], [5.171, 1.184, 3.772], [1.174, 2.352, 7.443], [4.267, 5.82, 5.426], [3.245, 4.911, 8.686], [8.543, 5.901, 1.568], [0.537, 8.13, 8.209], [9.163, 6.78, 8.594], [0.343, 7.875, 3.081], [8.631, 8.974, 3.261], [4.916, 5.939, 3.223], [9.249, 2.871, 6.779], [1.099, 5.407, 3.622], [7.074, 4.447, 9.238], [2.447, 4.017, 1.763], [2.886, 6.33, 2.023], [2.091, 1.516, 1.691]], "H": [[2.566, 8.075, 8.344], [0.899, 8.541, 9.144], [7.516, 2.255, 7.882], [3.169, 4.286, 6.136], [0.698, 8.888, 5.318], [9.078, 3.87, 7.204], [7.137, 0.189, 6.443], [7.107, 0.521, 1.699], [5.448, 6.303, 0.121], [6.65, 7.639, 1.843], [6.429, 1.538, 5.601], [5.795, 5.389, 3.513], [8.855, 9.085, 0.658], [3.093, 1.327, 2.099], [1.949, 1.243, 3.767], [2.631, 3.297, 3.652], [0.274, 3.052, 5.755], [7.741, 8.192, 7.823], [8.115, 4.84, 5.14], [3.36, 7.124, 4.074], [3.45, 9.176, 4.028], [3.534, 8.303, 1.736], [6.563, 4.29, 2.675], [8.71, 0.405, 5.828], [8.162, 6.056, 2.559], [8.446, 2.075, 4.712]]}}, "structure_relaxed_by_dft": {"cubic_cell_side_angstrom": 9.265, "positions_angstrom": {"C": [[4.807, 1.949, 0.76], [2.115, 5.689, 8.436], [1.955, 5.346, 4.897], [4.725, 2.159, 6.99], [5.208, 8.055, 8.267], [6.596, 8.027, 4.316], [0.085, 6.367, 6.089], [4.687, 0.713, 7.141], [1.78, 5.359, 2.188], [7.384, 5.737, 7.128], [8.696, 6.738, 4.915], [1.666, 2.885, 2.172], [5.617, 3.05, 6.566], [3.511, 2.456, 9.213], [4.057, 4.175, 1.731], [1.193, 0.469, 2.099], [2.682, 2.291, 5.394], [3.802, 6.343, 6.858], [6.659, 4.81, 7.882], [4.38, 7.681, 7.189], [7.302, 7.004, 4.956], [6.915, 0.199, 0.697], [3.533, 2.474, 7.706], [6.484, 3.316, 2.229], [2.045, 1.253, 4.816], [3.302, 3.937, 0.48], [3.292, 4.66, 5.105], [5.183, 8.096, 4.367], [1.091, 1.804, 8.765], [6.793, 7.881, 0.815], [7.611, 5.49, 0.562], [4.382, 6.849, 4.292], [8.658, 6.258, 7.303], [4.522, 0.006, 4.149], [1.456, 8.367, 2.265], [9.212, 0.801, 2.64], [0.304, 6.728, 3.784], [4.22, 5.137, 7.696], [0.964, 5.9, 9.185], [5.639, 0.947, 0.229], [8.059, 0.55, 6.709], [6.844, 2.486, 5.86], [4.962, 2.978, 2.107], [3.417, 3.193, 4.401], [1.467, 5.999, 5.989], [2.261, 1.716, 0.267], [2.455, 2.455, 6.877], [5.691, 7.329, 0.025], [8.313, 2.488, 1.008], [4.146, 5.596, 2.198], [0.675, 5.628, 1.239], [2.424, 8.803, 6.444], [7.224, 3.277, 0.897], [5.566, 5.366, 5.867], [7.266, 9.117, 3.699], [8.474, 8.948, 7.881], [5.453, 4.478, 7.066], [6.542, 1.036, 3.422], [9.013, 1.66, 0.075], [8.606, 2.125, 2.463], [7.648, 2.803, 4.572], [4.543, 2.483, 3.54], [2.275, 6.442, 7.159], [0.124, 4.236, 3.585], [5.292, 0.247, 8.272], [3.859, 8.86, 6.652], [7.912, 2.053, 6.918], [8.383, 4.068, 4.462], [0.433, 3.124, 2.735], [7.247, 2.324, 3.158], [6.704, 6.083, 5.897], [1.609, 0.136, 5.558], [1.887, 7.901, 7.501], [2.697, 7.687, 1.965], [8.248, 0.385, 9.214], [8.015, 6.865, 0.401], [5.162, 1.207, 3.772], [1.161, 2.272, 7.452], [4.275, 5.827, 5.406], [3.271, 4.93, 8.685], [8.54, 5.934, 1.552], [0.527, 8.142, 8.195], [9.175, 6.788, 8.586], [0.353, 7.889, 3.075], [8.642, 8.997, 3.269], [4.934, 5.992, 3.202], [9.231, 2.823, 6.806], [1.107, 5.414, 3.622], [7.081, 4.431, 9.212], [2.473, 4.03, 1.767], [2.893, 6.345, 2.025], [2.124, 1.522, 1.711]], "H": [[2.55, 8.098, 8.348], [0.892, 8.58, 9.119], [7.462, 2.229, 7.898], [3.186, 4.283, 6.125], [0.655, 8.937, 5.39], [9.084, 3.827, 7.236], [7.062, 0.184, 6.47], [7.106, 0.521, 1.7], [5.416, 6.298, 0.173], [6.658, 7.641, 1.875], [6.408, 1.534, 5.576], [5.817, 5.439, 3.495], [8.814, 9.023, 0.645], [3.116, 1.314, 2.136], [1.977, 1.234, 3.753], [2.628, 3.265, 3.641], [0.263, 3.0, 5.781], [7.707, 8.176, 7.832], [8.201, 4.764, 5.241], [3.364, 7.155, 4.066], [3.45, 9.221, 4.115], [3.558, 8.319, 1.741], [6.576, 4.311, 2.655], [8.627, 0.382, 5.806], [8.143, 6.104, 2.536], [8.437, 2.05, 4.732]]}}, "run_times": ["melt and quenches on learned NEPs in LAMMPS, and an anneal on PET-MAD-S 1.6, 6 runs (118 to 119 atoms): 8,725 to 8,831 s each on 4 vCPUs (AMD EPYC).", "r²SCAN+rVV10 relaxation in VASP, 6 runs (118 to 119 atoms): 269 to 515 s each on 16 vCPUs (AMD EPYC, Intel Xeon).", "r²SCAN response to a field in VASP, with no result, 2 runs: 39 to 5,565 s each on 16 vCPUs (AMD EPYC, Intel Xeon).", "r²SCAN+rVV10 elastic constants in VASP, 6 runs (118 to 119 atoms): 568 to 1,005 s each on 16 vCPUs (AMD EPYC, Intel Xeon).", "HSE06 levels in VASP, 4 runs (118 atoms): 60 to 506 s each on 16 vCPUs (AMD EPYC).", "r²SCAN optical spectrum in VASP, 4 runs (118 atoms): 267 to 512 s each on 16 vCPUs (AMD EPYC).", "r²SCAN response to a field in VASP, 2 runs (118 atoms): 1,369 to 1,785 s each on 16 vCPUs (AMD EPYC, Intel Xeon).", "r²SCAN+rVV10 force constants in VASP (118 atoms): 422 s on 16 vCPUs (Intel Xeon).", "a step, with no result: 9,843 s on 16 vCPUs (AMD EPYC)."]}